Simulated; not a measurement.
{"formula": "Zr5PtGa2", "space_group": "I4/mcm", "property": "orbital make-up of the electronic states", "method": {"name": "r²SCAN, with Löwdin's projections of the states", "program": "our DFT code", "known_error": "In our tests on 61 crystals, our DFT code and VASP agreed within 0.05 eV on a centre and 1 point on a share nine times in ten, but another choice of orbitals often changes a share by 10 to 60% of itself, and typically moves a centre by 0.1 eV, or by 0.3 for an early metal's d and 0.7 for a metal's p."}, "notes": ["Our DFT code projects the states on free atoms' orbitals, made orthogonal by Löwdin's method, and our own script averages over energy, so counts and shares are approximate.", "A shell's centre is the mean energy of the middle 80% of its filled states, over all its element's atoms, and its marks are the means around their 10% and 90% points. Its count includes its share of the bonds, so a formally empty shell has one too.", "Energies are from the Fermi level, and states are counted down to −12 eV, or −17 for Zr 4d, Ga 4s and Ga 4p. A shell may have gaps between its marks, so its centre is a mean and needn't be a level. Weight in a distant band can pull a mark far out, and the centre too.", "Densities of states are of both spins, and are converged to about 5%, except beside narrow peaks and in dips. Those at the Fermi level are averaged over about 0.1 eV, so beside a steep edge they take in its tail.", "The rest of the states lies in shells that aren't named, such as most elements' outer s, or in no orbital, as between the atoms. Most metals' empty p shells aren't projected on, so their neighbours' counts and shares take in part of that weight.", "These states are calculated without spin–orbit coupling, which would split Pt 5d.", "The remaining notes are on the crystal's structure and ground state.", "r²SCAN can give a metal moments that are too large, or that the real one lacks, and can choose the wrong order."], "structure": {"cell": {"a": 7.062, "c": 12.888}, "sites": [["Zr", "4c", 0, 0, 0], ["Zr", "16l", 0.1671, 0.6671, 0.1508], ["Pt", "4a", 0, 0, 0.25], ["Ga", "8h", 0.3715, 0.8715, 0]], "relaxed_in": "r²SCAN", "starting_structure": "a calculated one from the Alexandria database"}, "values": {"filled_shells": {"Zr 4d": {"electrons_per_atom": 3.0, "centre_eV": -1.58, "lower_mark_eV": -4.6, "upper_mark_eV": -0.2}, "Pt 5d": {"electrons_per_atom": 8.8, "centre_eV": -3.82, "lower_mark_eV": -4.2, "upper_mark_eV": -2.7}, "Ga 4s": {"electrons_per_atom": 1.1, "centre_eV": -6.63, "lower_mark_eV": -8.2, "upper_mark_eV": -3.4}, "Ga 4p": {"electrons_per_atom": 2.5, "centre_eV": -2.19, "lower_mark_eV": -5.3, "upper_mark_eV": -0.6}}, "states_at_the_fermi_level_per_eV_per_atom": 0.94, "mean_states_per_eV_per_atom_in_ranges_from_the_fermi_level": {"−1.5 to 0 eV": 1.02, "−0.3 to 0 eV": 1.03, "0 to 0.3 eV": 0.91, "0 to 1.5 eV": 0.79}, "shares_at_the_fermi_level_percent": {"Zr 4d": 77, "Ga 4p": 8, "Pt 5d": 3, "Ga 4s": 1, "the rest": 11}, "states_at_the_fermi_level_per_eV_per_atom_of_its_element": {"Zr 4d": 1.15, "Pt 5d": 0.2, "Ga 4s": 0.027, "Ga 4p": 0.32}}, "ground_state": {"method": "r²SCAN", "program": "our DFT code", "energy_above_hull_meV_per_atom": 65, "magnetic_order": "antiferromagnetic"}, "notes_on_the_results": {"notes": ["Within 1.5 eV of the Fermi level the density of states, per eV and atom and averaged over about 0.1 eV, is highest (1.26) at −0.35 eV. It stays above half of that from −1.78 to +1.23 eV, which reaches beyond those 1.5 eV. Within 1.5 eV of the Fermi level it is lowest (0.47) at the upper end of that range."]}, "run_times": {"this_property": ["Our DFT code, r²SCAN single point with density of states (32 atoms, 75 k-points, 500-point k-mesh for the density of states, spin-polarised): 92 s on 16 vCPUs (AMD EPYC)."]}}